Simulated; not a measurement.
{"formula": "Sr8NiRh2", "space_group": "P-1", "property": "orbital make-up of the electronic states", "method": {"name": "r²SCAN, with Löwdin's projections of the states", "program": "our DFT code", "known_error": "In our tests on 61 crystals, our DFT code and VASP agreed within 0.05 eV on a centre and 1 point on a share nine times in ten, but another choice of orbitals often changes a share by 10 to 60% of itself, and typically moves a centre by 0.1 eV, or by 0.3 for an early metal's d and 0.7 for a metal's p."}, "notes": ["Our DFT code projects the states on free atoms' orbitals, made orthogonal by Löwdin's method, and our own script averages over energy, so counts and shares are approximate.", "A shell's centre is the mean energy of the middle 80% of its filled states, over all its element's atoms, and its marks are the means around their 10% and 90% points. Its count includes its share of the bonds, so a formally empty shell has one too.", "Energies are from the Fermi level, and states are counted down to −12 eV. A shell may have gaps between its marks, so its centre is a mean and needn't be a level. Weight in a distant band can pull a mark far out, and the centre too.", "Densities of states are of both spins, and are converged to about 5%, except beside narrow peaks and in dips. Those at the Fermi level are averaged over about 0.1 eV, so beside a steep edge they take in its tail.", "The rest of the states lies in shells that aren't named, such as most elements' outer s, or in no orbital, as between the atoms. Most metals' empty p shells aren't projected on, so their neighbours' counts and shares take in part of that weight.", "The empty d shell of Sr is projected on for the shares, and not for the counts.", "The d shell of Sr is wide enough to take in part of the neighbours' states, so its weight at the Fermi level can be too high."], "caution": "The crystal's structure or ground state is in some doubt; see the notes after the results.", "values": {"filled_shells": {"Ni 3d": {"electrons_per_atom": 9.3, "centre_eV": -1.24, "lower_mark_eV": -1.4, "upper_mark_eV": -1.0}, "Rh 4d": {"electrons_per_atom": 9.0, "centre_eV": -1.62, "lower_mark_eV": -2.4, "upper_mark_eV": -0.7}}, "states_at_the_fermi_level_per_eV_per_atom": 0.58, "mean_states_per_eV_per_atom_in_ranges_from_the_fermi_level": {"−1.5 to 0 eV": 1.62, "−0.3 to 0 eV": 0.62, "0 to 0.3 eV": 0.62, "0 to 1.5 eV": 0.96}, "shares_at_the_fermi_level_percent": {"Sr 4d": 59, "Rh 4d": 13, "Ni 3d": 2, "the rest": 25}, "states_at_the_fermi_level_per_eV_per_atom_of_its_element": {"Sr 4d": 0.48, "Ni 3d": 0.14, "Rh 4d": 0.42}}, "structure": {"cell": {"a": 6.644, "b": 7.991, "c": 8.451, "alpha": 77.75, "beta": 88.5, "gamma": 81.58}, "sites": [["Sr", "2i", 0.1978, 0.1862, 0.7036], ["Sr", "2i", 0.22, 0.1611, 0.2174], ["Sr", "2i", 0.268, 0.6681, 0.0832], ["Sr", "2i", 0.3162, 0.6674, 0.5822], ["Ni", "1a", 0, 0, 0], ["Rh", "2i", 0.1409, 0.4543, 0.3984]], "relaxed_in": "r²SCAN", "starting_structure": "a calculated one from the Alexandria database"}, "ground_state": {"method": "r²SCAN", "program": "our DFT code", "energy_above_hull_meV_per_atom": 101, "magnetic_order": "ferromagnetic", "kind_of_order_is_decided_in_this_method": false}, "notes_on_the_results": {"notes": ["Within 1.5 eV of the Fermi level the density of states, per eV and atom and averaged over about 0.1 eV, is highest (3.82) at −1.30 eV. It stays above half of that from −1.53 to −1.07 eV, which reaches beyond those 1.5 eV. Within 1.5 eV of the Fermi level it is lowest (0.57) at −0.05 eV.", "The remaining notes are on the crystal's structure and ground state.", "The magnetic order is undecided, since a rougher run with opposed spins, which are slight within the atomic spheres, ended near or below parallel spins and wasn't followed up. DFT often gives a metal weak moments that the real one lacks, so this one's may not be real."]}, "run_times": {"this_property": ["Our DFT code, r²SCAN single point with density of states, 2 runs (22 atoms, 80 k-points, 441-point k-mesh for the density of states, spin-polarised): 21 to 33 min each on 16 vCPUs.", "Our DFT code, r²SCAN single point with density of states, 2 runs (22 atoms, 80 k-points, 441-point k-mesh for the density of states, spin-polarised): 33 to 39 min each on 32 vCPUs (Intel Xeon).", "Together these used 53 vCPU-hours.", "Of these, the runs added for the analysis of the shells (methods run: r²SCAN) used 26 vCPU-hours.", "Of these, the runs added for the analysis of the Fermi level (methods run: r²SCAN) used 26 vCPU-hours.", "A calculation may also rest on runs that weren't added for it."]}}